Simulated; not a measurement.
{"material": "ScNi on AlN(0001)", "family": "contacts to nitride semiconductors", "design": {"semiconductor": "AlN", "face": "(0001)", "contact": "ScNi"}, "name": "ScNi on AlN(0001)", "semiconductor": "AlN", "semiconductor_face": "(0001)", "contact": "ScNi", "contact_structure": "relaxed from COD 1523178", "contact_space_group": "Pm-3m", "spin": "none, so any magnetic order is left out", "terminating_element": null, "segregated_element": null, "method": "Periodic cells of alternating semiconductor and contact, each with two interfaces and its own orientation of the contact, which takes the strain. The learned potential PET-MAD chose each cell's endings and arrangement. Our DFT code then relaxed all but the semiconductor's middle in r²SCAN (PAW, 480 eV). A barrier joins r²SCAN's Fermi level to the bulk's HSE06 band edges through the electrostatic potential in that middle, with spin–orbit coupling in the valence edge. It is the named face's, and the interface energy is the mean of that face's and the opposite one's. The interface energy is against the bulk semiconductor and the strained contact, whose strain energy is the learned potential's, at the chemical potentials given, which are in the middle of any range that is left free, and against the pure element for any added atoms. That with no reservoir has each cell at the potentials that favour it least, of those that the two crystals allow. A relaxation has settled once its forces are under 0.12 eV/Å and the next step promises under 0.03 eV, or once they are under 0.35 eV/Å and two steps have gained under 0.03 eV.", "check_against_measurements": {"summary": "This method failed its comparison with measurements on such contacts. Against published electron barriers of 13 contacts on GaN and AlN, it was 1.16 eV off (root mean square), though studies of n-type and p-type layers differ by more than that among themselves. Within one study, the difference between two contacts was 1.00 eV off, which is worse than the 0.42 eV of predicting none. AlGaN₂, BN, most compounds and interface energies are unchecked. That comparison came before the search was made to favour stoichiometric faces, and a rerun of most of its cases was still worse than predicting none. The calculated gaps of GaN and AlN are 3.15 and 5.61 eV, against a measured 3.43 (Liu et al., MRS Proceedings) and 6.02 (Physical Review B 82, 075208, 2010). So these values are this method's, and aren't known to be a real contact's.", "properties": {}}, "notes": ["on this polar face the barrier is rough, as the potential's slope in the semiconductor's middle is followed in a straight line to the face", "every interface is clean and at 0 K; the search lets the outer 3 to 4 Å of each crystal mix, which for a reactive metal can take up most or all of the contact, as that may be only 11 Å thick", "the search is short and can miss the lowest arrangement, and the barriers have no image lowering or band bending", "the k-mesh is shifted to leave out the zone's centre, so states at a band's very edge aren't sampled; a negative barrier means that the Fermi level lies in the band, and its size is rough", "VASP supplied the band edges' small steps from the k-mesh to the true extrema, and the spin–orbit shift", "in choosing the cells, any more or less N than a stoichiometric face has was priced at whichever end of the semiconductor's range of chemical potentials favours it least", "the search could add or remove outer atoms, so the element that meets the contact needn't be the one that usually ends this face"], "caution": "Some of these results are doubtful; see the notes after them.", "electron_barrier_eV": 2.95, "hole_barrier_eV": 2.66, "hse06_band_gap_eV": 5.61, "interface_energy_J_per_m2": 1.49, "interface_energy_with_no_reservoir_J_per_m2": 1.74, "values_are": "means over the cells", "cells_without_a_result": 0, "barrier_standard_error_eV": 0.19, "barrier_standard_error_is": "from the 0.27 eV by which such a contact's cells usually scatter", "chemical_potentials_against_the_elements_eV": {"Al": -1.63, "N": -1.63, "Sc": -0.49, "Ni": -0.49}, "cells": [{"contact_face": "(111)", "contact_strains_percent": [4.7, 4.7], "area_angstrom2": 75.2, "formula": "Al81N81Ni29Sc32", "electron_barrier_eV": 2.93, "hole_barrier_eV": 2.68, "interface_energy_J_per_m2": 1.53, "rough_electron_barrier_at_the_opposite_face_eV": 1.88, "k_mesh": [4, 4, 1], "largest_force_eV_per_angstrom": 0.08, "relaxation_settled": true, "thickest_mixed_layer_angstrom": 1.8, "contact_atoms": 61, "contact_atoms_over_3.6_angstrom_from_the_semiconductors": 40, "structure_from_the_learned_potential": {"lattice_angstrom": [[9.318, 0.0, 0.0], [-4.659, 8.069, 0.0], [-4.444, 0.577, 36.554]], "species": ["Ni", "Ni", "Ni", "Ni", "Sc", "Sc", "Sc", "Sc", "Ni", "Ni", "Ni", "Ni", "Sc", "Sc", "Sc", "Sc", "Sc", "Sc", "N", "N", "N", "N", "N", "N", "N", "N", "N", "Al", "Al", "Al", "Al", "Al", "Al", "Al", "Al", "Al", "N", "N", "N", "N", "N", "N", "N", "N", "N", "Al", "Al", "Al", "Al", "Al", "Al", "Al", "Al", "Al", "N", "N", "N", "N", "N", "N", "N", "N", "N", "Al", "Al", "Al", "Al", "Al", "Al", "Al", "Al", "Al", "N", "N", "N", "N", "N", "N", "N", "N", "N", "Al", "Al", "Al", "Al", "Al", "Al", "Al", "Al", "Al", "N", "N", "N", "N", "N", "N", "N", "N", "N", "Al", "Al", "Al", "Al", "Al", "Al", "Al", "Al", "Al", "N", "N", "N", "N", "N", "N", "N", "N", "N", "Al", "Al", "Al", "Al", "Al", "Al", "Al", "Al", "Al", "N", "N", "N", "N", "N", "N", "N", "N", "N", "Al", "Al", "Al", "Al", "Al", "Al", "Al", "Al", "Al", "N", "N", "N", "N", "N", "N", "N", "N", "N", "Al", "Al", "Al", "Al", "Al", "Al", "Al", "Al", "Al", "N", "N", "N", "N", "N", "N", "N", "N", "N", "Al", "Al", "Al", "Al", "Al", "Al", "Al", "Al", "Sc", "Ni", "Sc", "Ni", "Al", "Ni", "Ni", "Ni", "Sc", "Sc", "Sc", "Sc", "Ni", "Ni", "Ni", "Ni", "Sc", "Sc", "Sc", "Sc", "Ni", "Ni", "Ni", "Ni", "Sc", "Sc", "Sc", "Sc", "Ni", "Ni", "Ni", "Ni", "Sc", "Sc", "Sc", "Sc", "Ni", "Ni", "Ni", "Ni", "Sc", "Sc", "Sc", "Sc"], "cartesian_positions_angstrom": [[-0.752, 7.576, -15.2], [6.066, 3.647, -15.108], [3.781, 7.621, -14.072], [1.509, 3.646, -14.069], [-0.936, 2.336, -14.482], [3.775, 2.233, -14.54], [-3.18, 6.361, -14.551], [1.477, 6.299, -14.095], [4.064, 4.813, -13.714], [1.311, 1.022, -13.56], [5.886, 1.08, -13.65], [-1.12, 5.102, -13.659], [-1.177, 7.833, -12.513], [6.175, 3.607, -12.365], [0.049, 3.808, -11.892], [7.598, 0.741, -11.888], [3.051, 3.523, -11.841], [4.676, 6.346, -11.846], [7.763, 2.688, -10.47], [4.601, 8.019, -10.342], [1.566, 2.76, -10.338], [-1.508, 8.04, -10.353], [6.139, 5.38, -10.354], [0.012, 5.31, -10.286], [4.619, 2.749, -10.35], [6.275, 0.021, -10.286], [3.155, 5.348, -10.316], [0.04, 1.768, -9.709], [0.052, 7.14, -9.727], [-1.603, 4.527, -9.685], [6.146, 1.811, -9.684], [-3.057, 7.187, -9.689], [3.115, 1.738, -9.686], [1.573, 4.535, -9.575], [3.068, 7.126, -9.576], [4.671, 4.474, -9.57], [-0.002, 1.792, -7.833], [0.01, 7.166, -7.818], [-1.569, 4.481, -7.81], [6.205, 1.807, -7.809], [-3.101, 7.175, -7.81], [3.105, 1.785, -7.808], [1.566, 4.488, -7.733], [3.107, 7.158, -7.733], [4.657, 4.483, -7.724], [-1.556, 2.69, -7.182], [-0.01, 5.384, -7.17], [1.554, 2.679, -7.168], [6.202, 0.005, -7.17], [0.008, 0.002, -7.168], [-1.54, 8.06, -7.182], [-3.103, 5.387, -7.15], [4.653, 2.681, -7.15], [3.11, 5.376, -7.103], [0.005, 0.003, -5.29], [-1.552, 2.688, -5.299], [-3.102, 5.383, -5.278], [3.108, -0.003, -5.297], [1.551, 2.682, -5.29], [-0.006, 5.379, -5.288], [6.208, 0.004, -5.288], [4.657, 2.683, -5.278], [3.106, 5.378, -5.247], [3.106, 7.179, -4.666], [6.213, 1.792, -4.668], [4.663, 4.48, -4.661], [-3.103, 7.176, -4.667], [-0.001, 1.793, -4.668], [-1.552, 4.481, -4.668], [-0.001, 7.172, -4.67], [3.104, 1.788, -4.668], [1.547, 4.479, -4.667], [3.106, 7.173, -2.781], [6.212, 1.793, -2.781], [4.659, 4.483, -2.781], [-3.106, 7.173, -2.781], [0.0, 1.793, -2.781], [-1.553, 4.483, -2.781], [0.0, 7.173, -2.781], [3.106, 1.793, -2.781], [1.553, 4.483, -2.781], [0.0, 0.0, -2.193], [-1.553, 2.69, -2.193], [-3.106, 5.38, -2.193], [3.106, 0.0, -2.193], [1.553, 2.69, -2.193], [0.0, 5.38, -2.193], [6.212, 0.0, -2.193], [4.659, 2.69, -2.193], [3.106, 5.38, -2.193], [0.0, 0.0, -0.294], [-1.553, 2.69, -0.294], [-3.106, 5.38, -0.294], [3.106, 0.0, -0.294], [1.553, 2.69, -0.294], [0.0, 5.38, -0.294], [6.212, 0.0, -0.294], [4.659, 2.69, -0.294], [3.106, 5.38, -0.294], [3.106, 7.173, 0.294], [6.212, 1.793, 0.294], [4.659, 4.483, 0.294], [-3.106, 7.173, 0.294], [0.0, 1.793, 0.294], [-1.553, 4.483, 0.294], [0.0, 7.173, 0.294], [3.106, 1.793, 0.294], [1.553, 4.483, 0.294], [3.106, 7.173, 2.193], [6.212, 1.793, 2.193], [4.659, 4.483, 2.193], [-3.106, 7.173, 2.193], [0.0, 1.793, 2.193], [-1.553, 4.483, 2.193], [0.0, 7.173, 2.193], [3.106, 1.793, 2.193], [1.553, 4.483, 2.193], [0.0, 0.0, 2.781], [-1.553, 2.69, 2.781], [-3.106, 5.38, 2.781], [3.106, 0.0, 2.781], [1.553, 2.69, 2.781], [0.0, 5.38, 2.781], [6.212, 0.0, 2.781], [4.659, 2.69, 2.781], [3.106, 5.38, 2.781], [0.002, -0.006, 4.681], [-1.558, 2.687, 4.69], [-3.112, 5.38, 4.69], [3.1, 0.001, 4.691], [1.555, 2.684, 4.686], [-0.003, 5.382, 4.679], [6.216, 0.005, 4.692], [4.66, 2.694, 4.693], [3.118, 5.382, 4.692], [3.113, 7.177, 5.273], [6.205, 1.797, 5.277], [4.664, 4.481, 5.288], [-3.113, 7.17, 5.276], [-0.003, 1.782, 5.253], [-1.56, 4.484, 5.255], [-0.0, 7.178, 5.252], [3.113, 1.794, 5.268], [1.557, 4.486, 5.235], [1.557, 4.488, 7.125], [-0.004, 1.777, 7.151], [0.002, 7.184, 7.152], [-1.557, 4.484, 7.156], [-3.116, 7.167, 7.193], [3.116, 7.18, 7.191], [3.121, 1.798, 7.19], [6.193, 1.801, 7.21], [4.667, 4.478, 7.233], [1.541, 2.698, 7.681], [0.006, 5.382, 7.676], [3.087, 5.38, 7.732], [-1.543, 2.691, 7.721], [-1.558, 8.06, 7.737], [1.553, 8.066, 7.742], [-3.083, 5.383, 7.795], [0.006, 0.008, 7.801], [4.651, 2.691, 7.807], [1.532, 2.712, 9.559], [0.018, 5.392, 9.565], [7.774, 2.682, 9.615], [-1.514, 8.079, 9.631], [3.048, 5.368, 9.649], [1.549, 8.062, 9.669], [-3.049, 5.309, 9.729], [9.272, 0.052, 9.744], [4.625, 2.696, 9.903], [2.977, 1.756, 10.209], [-0.013, 7.149, 10.201], [4.636, 4.591, 10.259], [3.109, 7.14, 10.275], [1.48, 4.452, 10.262], [6.283, 1.774, 10.277], [-1.446, 4.448, 10.262], [0.02, 1.864, 10.312], [-3.086, 7.183, 10.663], [-0.295, 3.388, 12.294], [4.476, 2.765, 12.417], [-0.198, 5.835, 12.352], [1.528, 7.684, 12.458], [1.783, 1.843, 12.493], [3.99, 5.617, 12.539], [6.988, 2.048, 12.634], [6.66, 4.745, 13.186], [8.857, 0.254, 13.238], [3.473, 0.022, 13.393], [1.777, 4.264, 13.466], [-3.198, 6.984, 14.416], [-0.85, 2.859, 14.491], [1.951, 6.663, 14.499], [3.63, 2.573, 14.625], [1.453, 1.528, 15.31], [-0.522, 5.598, 15.2], [6.223, 1.478, 15.046], [4.143, 5.409, 15.152], [3.832, 0.268, 16.086], [1.706, 4.22, 16.129], [8.586, 0.013, 15.953], [6.505, 4.206, 15.956], [-0.739, 2.867, 16.982], [-2.962, 6.854, 16.978], [4.032, 2.875, 17.041], [1.706, 6.902, 16.967], [1.756, 1.573, 17.886], [-0.665, 5.519, 17.823], [6.337, 1.502, 17.833], [3.971, 5.581, 17.843], [6.323, 4.194, 18.702], [8.687, 0.213, 18.683], [1.648, 4.222, 18.803], [4.053, 0.163, 18.711], [-0.68, 2.866, 19.518], [-3.012, 6.904, 19.6], [3.959, 2.86, 19.546], [1.775, 6.967, 19.507], [4.116, 5.574, 20.426], [6.291, 1.561, 20.491], [-0.778, 5.608, 20.424], [1.734, 1.401, 20.453]]}, "structure_relaxed_in_r2scan": {"lattice_angstrom": [[9.318, 0.0, 0.0], [-4.659, 8.069, 0.0], [-4.434, 0.569, 36.558]], "species": ["Ni", "Ni", "Ni", "Ni", "Sc", "Sc", "Sc", "Sc", "Ni", "Ni", "Ni", "Ni", "Sc", "Sc", "Sc", "Sc", "Sc", "Sc", "N", "N", "N", "N", "N", "N", "N", "N", "N", "Al", "Al", "Al", "Al", "Al", "Al", "Al", "Al", "Al", "N", "N", "N", "N", "N", "N", "N", "N", "N", "Al", "Al", "Al", "Al", "Al", "Al", "Al", "Al", "Al", "N", "N", "N", "N", "N", "N", "N", "N", "N", "Al", "Al", "Al", "Al", "Al", "Al", "Al", "Al", "Al", "N", "N", "N", "N", "N", "N", "N", "N", "N", "Al", "Al", "Al", "Al", "Al", "Al", "Al", "Al", "Al", "N", "N", "N", "N", "N", "N", "N", "N", "N", "Al", "Al", "Al", "Al", "Al", "Al", "Al", "Al", "Al", "N", "N", "N", "N", "N", "N", "N", "N", "N", "Al", "Al", "Al", "Al", "Al", "Al", "Al", "Al", "Al", "N", "N", "N", "N", "N", "N", "N", "N", "N", "Al", "Al", "Al", "Al", "Al", "Al", "Al", "Al", "Al", "N", "N", "N", "N", "N", "N", "N", "N", "N", "Al", "Al", "Al", "Al", "Al", "Al", "Al", "Al", "Al", "N", "N", "N", "N", "N", "N", "N", "N", "N", "Al", "Al", "Al", "Al", "Al", "Al", "Al", "Al", "Sc", "Ni", "Sc", "Ni", "Al", "Ni", "Ni", "Ni", "Sc", "Sc", "Sc", "Sc", "Ni", "Ni", "Ni", "Ni", "Sc", "Sc", "Sc", "Sc", "Ni", "Ni", "Ni", "Ni", "Sc", "Sc", "Sc", "Sc", "Ni", "Ni", "Ni", "Ni", "Sc", "Sc", "Sc", "Sc", "Ni", "Ni", "Ni", "Ni", "Sc", "Sc", "Sc", "Sc"], "cartesian_positions_angstrom": [[-0.786, 7.616, -15.158], [6.044, 3.671, -15.108], [3.797, 7.622, -14.048], [1.508, 3.645, -14.045], [-0.945, 2.341, -14.469], [3.753, 2.272, -14.528], [-3.204, 6.368, -14.534], [1.473, 6.314, -14.1], [4.031, 4.842, -13.703], [1.262, 1.054, -13.528], [5.834, 1.116, -13.63], [-1.157, 5.126, -13.644], [-1.203, 7.862, -12.513], [6.168, 3.614, -12.39], [0.046, 3.856, -11.919], [7.55, 0.724, -11.92], [3.057, 3.499, -11.851], [4.699, 6.36, -11.853], [7.756, 2.695, -10.442], [4.603, 8.018, -10.298], [1.57, 2.763, -10.298], [-1.51, 8.044, -10.321], [6.141, 5.384, -10.296], [0.012, 5.313, -10.236], [4.618, 2.748, -10.291], [6.275, 0.023, -10.235], [3.152, 5.354, -10.267], [0.03, 1.775, -9.724], [0.052, 7.143, -9.729], [-1.605, 4.523, -9.682], [6.151, 1.818, -9.682], [-3.058, 7.189, -9.68], [3.115, 1.742, -9.677], [1.576, 4.532, -9.574], [3.075, 7.129, -9.573], [4.668, 4.478, -9.57], [-0.004, 1.796, -7.815], [0.008, 7.168, -7.788], [-1.57, 4.48, -7.782], [6.207, 1.81, -7.781], [-3.1, 7.178, -7.778], [3.104, 1.785, -7.776], [1.567, 4.489, -7.709], [3.108, 7.158, -7.708], [4.656, 4.485, -7.699], [-1.554, 2.691, -7.186], [-0.01, 5.384, -7.181], [1.551, 2.681, -7.178], [6.203, 0.007, -7.181], [0.007, 0.006, -7.178], [-1.539, 8.061, -7.183], [-3.104, 5.388, -7.158], [4.653, 2.684, -7.158], [3.11, 5.377, -7.109], [0.005, 0.006, -5.278], [-1.552, 2.689, -5.284], [-3.103, 5.384, -5.265], [3.108, -0.001, -5.28], [1.551, 2.683, -5.278], [-0.006, 5.38, -5.276], [6.208, 0.005, -5.276], [4.657, 2.685, -5.265], [3.106, 5.38, -5.233], [3.106, 7.18, -4.679], [6.213, 1.793, -4.679], [4.663, 4.481, -4.672], [-3.103, 7.176, -4.678], [-0.001, 1.794, -4.678], [-1.552, 4.482, -4.679], [-0.0, 7.173, -4.681], [3.104, 1.789, -4.678], [1.546, 4.479, -4.679], [3.106, 7.173, -2.781], [6.212, 1.793, -2.781], [4.659, 4.483, -2.781], [-3.106, 7.173, -2.781], [0.0, 1.793, -2.781], [-1.553, 4.483, -2.781], [0.0, 7.173, -2.781], [3.106, 1.793, -2.781], [1.553, 4.483, -2.781], [0.0, 0.0, -2.193], [-1.553, 2.69, -2.193], [-3.106, 5.38, -2.193], [3.106, 0.0, -2.193], [1.553, 2.69, -2.193], [0.0, 5.38, -2.193], [6.212, 0.0, -2.193], [4.659, 2.69, -2.193], [3.106, 5.38, -2.193], [0.0, 0.0, -0.294], [-1.553, 2.69, -0.294], [-3.106, 5.38, -0.294], [3.106, 0.0, -0.294], [1.553, 2.69, -0.294], [0.0, 5.38, -0.294], [6.212, 0.0, -0.294], [4.659, 2.69, -0.294], [3.106, 5.38, -0.294], [3.106, 7.173, 0.294], [6.212, 1.793, 0.294], [4.659, 4.483, 0.294], [-3.106, 7.173, 0.294], [0.0, 1.793, 0.294], [-1.553, 4.483, 0.294], [0.0, 7.173, 0.294], [3.106, 1.793, 0.294], [1.553, 4.483, 0.294], [3.106, 7.173, 2.193], [6.212, 1.793, 2.193], [4.659, 4.483, 2.193], [-3.106, 7.173, 2.193], [0.0, 1.793, 2.193], [-1.553, 4.483, 2.193], [0.0, 7.173, 2.193], [3.106, 1.793, 2.193], [1.553, 4.483, 2.193], [0.0, 0.0, 2.781], [-1.553, 2.69, 2.781], [-3.106, 5.38, 2.781], [3.106, 0.0, 2.781], [1.553, 2.69, 2.781], [0.0, 5.38, 2.781], [6.212, 0.0, 2.781], [4.659, 2.69, 2.781], [3.106, 5.38, 2.781], [0.0, -0.006, 4.671], [-1.558, 2.686, 4.678], [-3.113, 5.379, 4.68], [3.102, 0.002, 4.68], [1.556, 2.685, 4.674], [-0.002, 5.38, 4.668], [6.216, 0.006, 4.681], [4.66, 2.693, 4.681], [3.117, 5.382, 4.679], [3.111, 7.175, 5.281], [6.204, 1.798, 5.29], [4.662, 4.478, 5.3], [-3.112, 7.17, 5.285], [-0.001, 1.783, 5.262], [-1.559, 4.484, 5.262], [0.001, 7.177, 5.261], [3.114, 1.795, 5.28], [1.558, 4.484, 5.248], [1.56, 4.485, 7.124], [-0.001, 1.776, 7.146], [0.001, 7.18, 7.147], [-1.558, 4.485, 7.146], [-3.115, 7.167, 7.185], [3.114, 7.178, 7.182], [3.122, 1.797, 7.185], [6.192, 1.804, 7.206], [4.663, 4.472, 7.221], [1.543, 2.695, 7.71], [0.006, 5.378, 7.699], [3.089, 5.379, 7.761], [-1.539, 2.692, 7.74], [-1.557, 8.061, 7.76], [1.552, 8.065, 7.759], [-3.087, 5.379, 7.807], [0.005, 0.006, 7.817], [4.649, 2.69, 7.847], [1.538, 2.707, 9.571], [0.019, 5.388, 9.562], [7.783, 2.685, 9.612], [-1.51, 8.079, 9.633], [3.05, 5.372, 9.657], [1.551, 8.062, 9.66], [-3.056, 5.307, 9.705], [9.272, 0.048, 9.732], [4.629, 2.696, 9.894], [2.978, 1.749, 10.259], [-0.009, 7.143, 10.229], [4.639, 4.596, 10.303], [3.105, 7.151, 10.295], [1.481, 4.45, 10.293], [6.296, 1.777, 10.286], [-1.45, 4.453, 10.291], [0.02, 1.863, 10.341], [-3.082, 7.17, 10.652], [-0.29, 3.417, 12.331], [4.506, 2.762, 12.434], [-0.187, 5.862, 12.385], [1.535, 7.678, 12.501], [1.787, 1.868, 12.514], [4.109, 5.595, 12.598], [7.007, 2.021, 12.626], [6.689, 4.718, 13.227], [8.856, 0.222, 13.288], [3.453, 0.029, 13.405], [1.801, 4.313, 13.449], [-3.198, 6.951, 14.447], [-0.828, 2.805, 14.494], [1.963, 6.664, 14.541], [3.641, 2.614, 14.636], [1.476, 1.553, 15.312], [-0.513, 5.595, 15.203], [6.237, 1.492, 15.069], [4.137, 5.417, 15.226], [3.835, 0.273, 16.093], [1.719, 4.238, 16.131], [8.595, 0.064, 15.982], [6.502, 4.219, 15.984], [-0.73, 2.875, 16.988], [-2.952, 6.884, 16.992], [4.016, 2.837, 17.059], [1.69, 6.916, 16.988], [1.691, 1.574, 17.914], [-0.652, 5.553, 17.84], [6.348, 1.498, 17.849], [3.961, 5.549, 17.893], [6.329, 4.209, 18.71], [8.66, 0.202, 18.716], [1.635, 4.23, 18.812], [4.03, 0.165, 18.739], [-0.641, 2.838, 19.518], [-3.037, 6.93, 19.601], [3.943, 2.913, 19.548], [1.727, 6.946, 19.517], [4.113, 5.577, 20.462], [6.28, 1.57, 20.497], [-0.791, 5.618, 20.443], [1.723, 1.416, 20.482]]}}, {"contact_face": "(111)", "contact_strains_percent": [6.6, 6.6], "area_angstrom2": 58.5, "formula": "Al63N63Ni21Sc26", "electron_barrier_eV": 2.96, "hole_barrier_eV": 2.64, "interface_energy_J_per_m2": 1.45, "rough_electron_barrier_at_the_opposite_face_eV": 1.62, "k_mesh": [4, 4, 1], "largest_force_eV_per_angstrom": 0.109, "relaxation_settled": true, "thickest_mixed_layer_angstrom": 2.2, "contact_atoms": 47, "contact_atoms_over_3.6_angstrom_from_the_semiconductors": 30, "structure_from_the_learned_potential": {"lattice_angstrom": [[-1.553, 8.069, 0.0], [-6.212, -5.38, 0.0], [3.904, -0.561, 36.711]], "species": ["Ni", "Sc", "Sc", "Sc", "Ni", "Ni", "Ni", "Ni", "Ni", "Sc", "Sc", "Sc", "Sc", "Sc", "N", "N", "N", "N", "N", "N", "N", "Al", "Al", "Al", "Al", "Al", "Al", "Al", "N", "N", "N", "N", "N", "N", "N", "Al", "Al", "Al", "Al", "Al", "Al", "Al", "N", "N", "N", "N", "N", "N", "N", "Al", "Al", "Al", "Al", "Al", "Al", "Al", "N", "N", "N", "N", "N", "N", "N", "Al", "Al", "Al", "Al", "Al", "Al", "Al", "N", "N", "N", "N", "N", "N", "N", "Al", "Al", "Al", "Al", "Al", "Al", "Al", "N", "N", "N", "N", "N", "N", "N", "Al", "Al", "Al", "Al", "Al", "Al", "Al", "N", "N", "N", "N", "N", "N", "N", "Al", "Al", "Al", "Al", "Al", "Al", "Al", "N", "N", "N", "N", "N", "N", "N", "Al", "Al", "Al", "Al", "Al", "Al", "Al", "N", "N", "N", "N", "N", "N", "N", "Al", "Al", "Al", "Al", "Al", "Al", "Sc", "Sc", "Sc", "Ni", "Ni", "Al", "Ni", "Sc", "Sc", "Sc", "Ni", "Ni", "Ni", "Sc", "Sc", "Sc", "Ni", "Ni", "Ni", "Sc", "Sc", "Sc", "Ni", "Ni", "Ni", "Sc", "Sc", "Sc", "Ni", "Ni", "Ni", "Sc", "Sc", "Sc"], "cartesian_positions_angstrom": [[-4.318, 1.474, -15.109], [-6.482, -0.326, -14.59], [-4.785, 4.189, -14.52], [-1.524, 0.762, -14.123], [-2.888, 6.159, -14.148], [-5.639, -3.213, -14.11], [-4.318, -1.19, -13.71], [-6.597, 2.21, -13.769], [-2.354, 3.617, -13.488], [-4.49, 1.128, -12.386], [-1.588, 6.205, -11.978], [-6.439, -1.941, -11.986], [-2.995, -1.751, -11.93], [-6.326, 3.579, -11.857], [-4.692, 2.658, -10.405], [-3.14, -0.022, -10.413], [-4.651, -2.72, -10.398], [-6.273, -0.038, -10.39], [-3.11, 5.476, -10.326], [-7.695, 2.668, -10.32], [-1.485, 2.718, -10.272], [-3.068, 1.81, -9.772], [-4.6, 4.446, -9.676], [-4.694, -0.886, -9.688], [-1.61, 4.477, -9.623], [-1.548, -0.804, -9.633], [-6.176, 1.733, -9.622], [-6.233, -3.615, -9.594], [-3.108, 1.792, -7.856], [-4.652, 4.478, -7.814], [-4.668, -0.904, -7.82], [-1.556, -0.871, -7.779], [-6.204, 1.773, -7.77], [-1.567, 4.492, -7.768], [-6.198, -3.598, -7.755], [-3.119, 0.016, -7.177], [-4.645, 2.681, -7.173], [-1.566, 2.683, -7.171], [-4.648, -2.692, -7.161], [-3.114, 5.394, -7.156], [-6.215, -0.015, -7.146], [-7.755, 2.681, -7.137], [-4.654, -2.689, -5.289], [-6.21, -0.007, -5.279], [-3.112, 0.004, -5.298], [-4.655, 2.69, -5.296], [0.003, -0.005, -5.273], [-1.557, 2.686, -5.294], [-3.111, 5.384, -5.286], [-6.212, -3.586, -4.668], [-1.557, 4.48, -4.667], [-4.656, -0.898, -4.663], [-6.207, 1.79, -4.663], [-1.558, -0.894, -4.665], [-3.106, 1.793, -4.665], [-4.658, 4.481, -4.664], [-6.212, -3.586, -2.781], [-1.553, 4.483, -2.781], [-4.659, -0.897, -2.781], [-6.212, 1.793, -2.781], [-1.553, -0.897, -2.781], [-3.106, 1.793, -2.781], [-4.659, 4.483, -2.781], [-4.659, -2.69, -2.193], [-6.212, 0.0, -2.193], [-3.106, 0.0, -2.193], [-4.659, 2.69, -2.193], [0.0, 0.0, -2.193], [-1.553, 2.69, -2.193], [-3.106, 5.38, -2.193], [-4.659, -2.69, -0.294], [-6.212, 0.0, -0.294], [-3.106, 0.0, -0.294], [-4.659, 2.69, -0.294], [0.0, 0.0, -0.294], [-1.553, 2.69, -0.294], [-3.106, 5.38, -0.294], [-6.212, -3.586, 0.294], [-1.553, 4.483, 0.294], [-4.659, -0.897, 0.294], [-6.212, 1.793, 0.294], [-1.553, -0.897, 0.294], [-3.106, 1.793, 0.294], [-4.659, 4.483, 0.294], [-6.212, -3.586, 2.193], [-1.553, 4.483, 2.193], [-4.659, -0.897, 2.193], [-6.212, 1.793, 2.193], [-1.553, -0.897, 2.193], [-3.106, 1.793, 2.193], [-4.659, 4.483, 2.193], [-4.659, -2.69, 2.781], [-6.212, 0.0, 2.781], [-3.106, 0.0, 2.781], [-4.659, 2.69, 2.781], [0.0, 0.0, 2.781], [-1.553, 2.69, 2.781], [-3.106, 5.38, 2.781], [-4.665, -2.688, 4.693], [-6.214, -0.001, 4.686], [-3.103, 0.007, 4.683], [-4.652, 2.679, 4.688], [0.002, 0.005, 4.686], [-1.562, 2.69, 4.686], [-3.098, 5.381, 4.696], [-6.228, -3.583, 5.265], [-1.544, 4.473, 5.271], [-4.654, -0.883, 5.257], [-6.213, 1.793, 5.26], [-1.554, -0.885, 5.261], [-3.1, 1.788, 5.291], [-4.659, 4.475, 5.24], [-4.661, 4.47, 7.133], [-6.216, 1.796, 7.163], [-4.645, -0.873, 7.16], [-6.244, -3.572, 7.182], [-1.551, -0.88, 7.17], [-1.538, 4.465, 7.196], [-3.092, 1.78, 7.236], [-3.108, 5.382, 7.665], [-4.663, -2.681, 7.655], [-6.197, 0.012, 7.758], [-6.202, -5.367, 7.747], [-4.667, 2.685, 7.747], [-1.564, 2.694, 7.827], [-3.102, -0.021, 7.801], [-3.12, 5.4, 9.544], [-4.654, -2.698, 9.522], [-6.186, -0.039, 9.659], [-4.612, 2.726, 9.634], [-0.03, 0.073, 9.646], [-3.114, -0.083, 9.791], [-1.592, 2.72, 9.944], [-1.586, 4.644, 10.265], [-1.467, -0.938, 10.229], [-4.66, 4.529, 10.108], [-4.724, -1.006, 10.307], [-6.124, -3.555, 10.271], [-3.216, 1.719, 10.366], [-6.206, 1.815, 10.62], [-1.575, 2.811, 12.397], [-2.955, -0.78, 12.749], [-2.193, 5.787, 12.503], [-5.085, -2.573, 12.43], [-4.801, 4.013, 12.806], [-3.901, 1.726, 12.864], [-5.927, -0.116, 13.42], [-2.748, 4.349, 14.676], [0.209, 0.323, 13.54], [-5.223, 2.483, 14.726], [-0.43, 2.951, 14.556], [-1.642, -1.181, 14.825], [-4.144, -2.699, 15.349], [-0.933, 6.501, 16.067], [-2.585, 1.306, 15.245], [-3.151, 4.69, 17.023], [-4.738, -0.005, 16.171], [0.132, 0.971, 16.162], [-0.674, 3.475, 17.09], [-2.306, -0.937, 17.305], [-4.925, 2.818, 17.336], [-4.291, -2.716, 18.08], [-1.414, 5.967, 18.411], [-2.552, 1.695, 17.942], [-3.357, 4.693, 19.599], [-4.936, -0.08, 18.797], [-0.108, 0.824, 18.812], [-0.788, 3.506, 19.65], [-2.206, -0.69, 19.722], [-5.46, 2.964, 19.95], [-4.648, -2.676, 20.708], [-0.945, 6.519, 20.776], [-2.988, 1.779, 20.47]]}, "structure_relaxed_in_r2scan": {"lattice_angstrom": [[-1.553, 8.069, 0.0], [-6.212, -5.38, 0.0], [3.942, -0.581, 36.708]], "species": ["Ni", "Sc", "Sc", "Sc", "Ni", "Ni", "Ni", "Ni", "Ni", "Sc", "Sc", "Sc", "Sc", "Sc", "N", "N", "N", "N", "N", "N", "N", "Al", "Al", "Al", "Al", "Al", "Al", "Al", "N", "N", "N", "N", "N", "N", "N", "Al", "Al", "Al", "Al", "Al", "Al", "Al", "N", "N", "N", "N", "N", "N", "N", "Al", "Al", "Al", "Al", "Al", "Al", "Al", "N", "N", "N", "N", "N", "N", "N", "Al", "Al", "Al", "Al", "Al", "Al", "Al", "N", "N", "N", "N", "N", "N", "N", "Al", "Al", "Al", "Al", "Al", "Al", "Al", "N", "N", "N", "N", "N", "N", "N", "Al", "Al", "Al", "Al", "Al", "Al", "Al", "N", "N", "N", "N", "N", "N", "N", "Al", "Al", "Al", "Al", "Al", "Al", "Al", "N", "N", "N", "N", "N", "N", "N", "Al", "Al", "Al", "Al", "Al", "Al", "Al", "N", "N", "N", "N", "N", "N", "N", "Al", "Al", "Al", "Al", "Al", "Al", "Sc", "Sc", "Sc", "Ni", "Ni", "Al", "Ni", "Sc", "Sc", "Sc", "Ni", "Ni", "Ni", "Sc", "Sc", "Sc", "Ni", "Ni", "Ni", "Sc", "Sc", "Sc", "Ni", "Ni", "Ni", "Sc", "Sc", "Sc", "Ni", "Ni", "Ni", "Sc", "Sc", "Sc"], "cartesian_positions_angstrom": [[-4.313, 1.507, -15.129], [-6.518, -0.293, -14.594], [-4.781, 4.205, -14.529], [-1.451, 0.751, -14.147], [-2.865, 6.137, -14.104], [-5.586, -3.182, -14.131], [-4.396, -1.093, -13.646], [-6.576, 2.21, -13.762], [-2.406, 3.61, -13.52], [-4.369, 1.28, -12.457], [-1.536, 6.171, -11.962], [-6.576, -2.042, -12.049], [-3.003, -1.754, -11.964], [-6.346, 3.599, -11.885], [-4.684, 2.66, -10.355], [-3.14, -0.02, -10.366], [-4.646, -2.719, -10.356], [-6.295, -0.031, -10.295], [-3.107, 5.476, -10.286], [-7.697, 2.673, -10.266], [-1.496, 2.712, -10.204], [-3.077, 1.799, -9.751], [-4.604, 4.454, -9.68], [-4.705, -0.885, -9.706], [-1.608, 4.479, -9.598], [-1.549, -0.808, -9.637], [-6.176, 1.741, -9.618], [-6.221, -3.609, -9.592], [-3.114, 1.791, -7.808], [-4.652, 4.482, -7.786], [-4.667, -0.904, -7.797], [-1.556, -0.872, -7.751], [-6.2, 1.779, -7.737], [-1.572, 4.489, -7.722], [-6.196, -3.594, -7.725], [-3.121, 0.012, -7.184], [-4.647, 2.687, -7.175], [-1.565, 2.68, -7.178], [-4.646, -2.687, -7.169], [-3.116, 5.397, -7.16], [-6.212, -0.014, -7.157], [-7.754, 2.682, -7.147], [-4.655, -2.689, -5.273], [-6.209, -0.007, -5.265], [-3.112, 0.006, -5.281], [-4.655, 2.692, -5.276], [0.002, -0.004, -5.259], [-1.556, 2.685, -5.276], [-3.113, 5.386, -5.267], [-6.212, -3.586, -4.68], [-1.557, 4.481, -4.681], [-4.656, -0.897, -4.675], [-6.208, 1.789, -4.677], [-1.558, -0.892, -4.677], [-3.106, 1.794, -4.676], [-4.659, 4.483, -4.675], [-6.212, -3.586, -2.781], [-1.553, 4.483, -2.781], [-4.659, -0.897, -2.781], [-6.212, 1.793, -2.781], [-1.553, -0.897, -2.781], [-3.106, 1.793, -2.781], [-4.659, 4.483, -2.781], [-4.659, -2.69, -2.193], [-6.212, 0.0, -2.193], [-3.106, 0.0, -2.193], [-4.659, 2.69, -2.193], [0.0, 0.0, -2.193], [-1.553, 2.69, -2.193], [-3.106, 5.38, -2.193], [-4.659, -2.69, -0.294], [-6.212, 0.0, -0.294], [-3.106, 0.0, -0.294], [-4.659, 2.69, -0.294], [0.0, 0.0, -0.294], [-1.553, 2.69, -0.294], [-3.106, 5.38, -0.294], [-6.212, -3.586, 0.294], [-1.553, 4.483, 0.294], [-4.659, -0.897, 0.294], [-6.212, 1.793, 0.294], [-1.553, -0.897, 0.294], [-3.106, 1.793, 0.294], [-4.659, 4.483, 0.294], [-6.212, -3.586, 2.193], [-1.553, 4.483, 2.193], [-4.659, -0.897, 2.193], [-6.212, 1.793, 2.193], [-1.553, -0.897, 2.193], [-3.106, 1.793, 2.193], [-4.659, 4.483, 2.193], [-4.659, -2.69, 2.781], [-6.212, 0.0, 2.781], [-3.106, 0.0, 2.781], [-4.659, 2.69, 2.781], [0.0, 0.0, 2.781], [-1.553, 2.69, 2.781], [-3.106, 5.38, 2.781], [-4.665, -2.689, 4.678], [-6.217, -0.002, 4.675], [-3.105, 0.008, 4.672], [-4.65, 2.679, 4.677], [0.0, 0.006, 4.676], [-1.562, 2.69, 4.674], [-3.099, 5.381, 4.679], [-6.23, -3.58, 5.277], [-1.549, 4.472, 5.286], [-4.655, -0.885, 5.265], [-6.212, 1.794, 5.269], [-1.556, -0.889, 5.27], [-3.097, 1.79, 5.305], [-4.657, 4.476, 5.251], [-4.66, 4.471, 7.13], [-6.215, 1.798, 7.156], [-4.648, -0.873, 7.15], [-6.246, -3.571, 7.175], [-1.555, -0.885, 7.159], [-1.545, 4.464, 7.194], [-3.09, 1.783, 7.227], [-3.11, 5.384, 7.705], [-4.664, -2.68, 7.676], [-6.2, 0.01, 7.772], [-6.209, -5.37, 7.761], [-4.664, 2.684, 7.768], [-1.562, 2.694, 7.873], [-3.103, -0.02, 7.821], [-3.127, 5.407, 9.57], [-4.65, -2.694, 9.521], [-6.193, -0.037, 9.645], [-4.605, 2.73, 9.644], [-0.035, 0.068, 9.631], [-3.121, -0.07, 9.764], [-1.583, 2.717, 9.933], [-1.585, 4.653, 10.309], [-1.477, -0.918, 10.282], [-4.667, 4.533, 10.142], [-4.729, -1.0, 10.333], [-6.107, -3.567, 10.298], [-3.211, 1.713, 10.4], [-6.215, 1.818, 10.594], [-1.532, 2.804, 12.393], [-2.952, -0.824, 12.819], [-2.158, 5.813, 12.534], [-5.049, -2.582, 12.444], [-4.835, 3.944, 12.798], [-3.835, 1.737, 12.91], [-5.93, -0.124, 13.391], [-2.72, 4.336, 14.654], [0.197, 0.318, 13.551], [-5.216, 2.411, 14.73], [-0.386, 2.938, 14.574], [-1.618, -1.196, 14.871], [-4.128, -2.734, 15.357], [-0.913, 6.465, 16.076], [-2.568, 1.31, 15.267], [-3.131, 4.694, 16.989], [-4.735, -0.053, 16.134], [0.095, 0.937, 16.151], [-0.667, 3.476, 17.102], [-2.319, -0.964, 17.318], [-4.885, 2.799, 17.306], [-4.27, -2.757, 18.071], [-1.389, 5.99, 18.444], [-2.51, 1.682, 17.937], [-3.34, 4.677, 19.545], [-4.925, -0.081, 18.839], [-0.091, 0.795, 18.782], [-0.752, 3.494, 19.629], [-2.162, -0.667, 19.716], [-5.498, 2.886, 19.876], [-4.622, -2.75, 20.676], [-0.974, 6.499, 20.824], [-2.916, 1.802, 20.457]]}}], "notes_on_the_results": {"notes": ["in all of its cells the two crystals have mixed, so the interface isn't abrupt: the barrier there is that of the mixed layer found, and not of the contact's own crystal and face, and the interface energy includes the heat of that reaction, as far as this thin cell and short search let it go", "the search could add or remove atoms at the chemical potentials given, as if from a reservoir, and the interface energy includes what that gained; had the two crystals been their only source, with pure elements left over, the same cells would give 1.74 J/m², or less if those elements reacted in turn"]}, "run_times": ["structure search with the learned potential PET-MAD, 2 runs (173 to 223 atoms): 511 to 737 s each on 16 vCPUs (Intel Xeon).", "r²SCAN relaxation in our DFT code, 2 runs (173 to 223 atoms): 174 to 258 s each on 16 vCPUs (AMD EPYC).", "r²SCAN single point in our DFT code (223 atoms): 2,119 s on 16 vCPUs (AMD EPYC).", "r²SCAN single point in our DFT code (173 atoms): 254 s on 16 vCPUs (AMD EPYC)."]}